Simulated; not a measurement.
{"property": "hyperfine couplings of a paramagnetic defect, as ESR and ENDOR would see them", "host": "monoclinic ZrO₂", "formula": "ZrO2", "defect": "F on a site of O next to Y on a site of Zr", "symbol": "F_O–Y_Zr", "charge": 1, "spin_S": "1/2", "lies_on": "site 2 of O's 2 kinds (3 Zr at a mean 2.09 Å in the crystal)", "method": "Every coupling is calculated by DFT, and not measured, in the plane-wave PAW program VASP 6.6.1 (a patched build), with the tensors as in Szász, Hornos, Marsman and Gali (Phys. Rev. B 88, 075202). Each is under its method's name: the screened hybrid HSE06; DD-PBE0, an unscreened hybrid with a share of 1/ε∞ = 0.206 of exact exchange (with ε∞ from r²SCAN in our DFT code); the meta-GGA r²SCAN; or the GGA PBEsol. With less exact exchange a trapped carrier tends to spread further. The cell has 144 sites, on r²SCAN's lattice from our DFT code, with the Γ point alone, a cutoff of 400 eV and the PAW files F, O, Y_sv and Zr_sv_GW. The starting structure and the spin came from an earlier search over sites, shapes and spins, in r²SCAN and HSE06 in our DFT code. HSE06 relaxed it at that spin, aiming at forces under 0.05 eV/Å. Each method was then made self-consistent at that one structure and spin, from HSE06's orbitals. The contact term includes VASP's perturbative term for the core's polarisation at F and O, which VASP finds with a GGA's potential in every method. It leaves out the frozen core's polarisation at Y and Zr. The calculation is scalar-relativistic, with no spin–orbit coupling, and so has no g shift and no orbital term. It has no vibrations either. Nuclear spins, moments and abundances are from EasySpin's table, after Stone (IAEA INDC(NDS)-0658 and 0650).", "lab_check": "For nuclei other than transition-metal guests' own, the method passed its check against 73 measured couplings of 45 centres: HSE06's median error in a coupling's size was 7%, with 65 within 30%. DD-PBE0's was 7%, r²SCAN's 10% and PBEsol's 19%. HSE06's median error in 16 measured quadrupole couplings' sizes was 8%, and 58 of 71 centres had the point group of their source's model. Signs weren't checked, and many of the measured values were read from abstracts or from others' tables. Another 8 measured centres have no finished calculation.", "known_error": "In tests in HSE06 on a few centres, the largest coupling of the atom with the most spin changed by up to 7% in a cell twice as large (5 centres, in SiC, AlN, Si₃N₄ and HfO₂), by up to 3% with a higher cutoff and finer grids (9 centres), and by under 1% when relaxed further (10). In the first two of those tests, weaker couplings changed by up to 11% and 6%. All of those were at the Γ point. For five more centres in smaller cells of InGaZnO₄, In₂O₃ and ZnO, three of them at a mean-value point, the higher cutoff and finer grids changed none by over 4%. In narrower gaps the spin reaches further, and the errors are larger: for Se⁺ in Si, in PBEsol, 512 sites on a mesh changed the nearest Si's coupling by about 20%, and a weaker one by over a factor of two. Each PAW file was tested on a few small radicals or free ions, against all-electron X2C in PySCF in the same functional, with the coupling's operator by our own code. Each isotope below has VASP's error in a for the worst test with s-like spin, and for the worst with pure p or d spin, whose a comes from polarisation alone, where there was such a test. Those errors are percentages of the all-electron HSE06 value, and a positive one lies on the side away from zero. With p or d spin, much of r²SCAN's and PBEsol's difference from HSE06 in a is this error in the core's treatment, so b and the atoms' spins compare the functionals more fairly. The field gradients weren't tested in that way. Quadrupole couplings of B, Zn, Ga, Ge and In may be somewhat off. Searching 61 defects again, with three times the random moves, found a lower state at 7 of their 183 stable charges (4%).", "definitions": "Couplings are for H = S·A·I, with the state's whole spin S, and include the sign of the isotope's magnetic moment. The isotropic part a is the contact term. The axial part b is half of the dipolar principal value of largest size, so an axial tensor has a + 2b along its axis and a − b across it. At g = 2, 28.0 MHz splits a line by 1 mT. Vzz is the electric field gradient's principal value of largest size, and η is |Vxx − Vyy|/|Vzz|. In the methods other than HSE06, b and Vzz are from the principal values whose axes lie nearest to HSE06's. An atom's spin is the net spin, in electrons, of all the space that is nearer to it than to any other atom, so a vacancy's is shared among its neighbours. The parts by angular momentum are those within its PAW sphere, which misses much of a diffuse orbital and can take in some of a neighbour's. Places are in Å from the defect's middle. They and the axes are in the Cartesian frame of the primitive cell below. A small v is a vacancy.", "notes": ["A small a of Zr is rough, and wasn't used in finding the point group. The couplings were calculated with VASP's fine grid doubled. "], "structure_in_HSE06": {"in_words": "One F lies on a 3-fold site of O, with 2 Zr at 2.13 to 2.29 Å, 1 Y at 2.23 Å and 3 O at 2.52 to 2.76 Å. One Y lies on a 7-fold site of Zr, with 6 O at 2.17 to 2.40 Å and 1 F at 2.23 Å. Those two atoms are 2.23 Å apart.", "atoms_as_element_x_y_z_spin": ["F -0.65 -0.84 0.33 0.00", "Y 0.65 0.84 -0.33 0.00", "Zr -2.44 -1.97 0.07 0.00", "O -1.23 1.85 -0.73 0.01", "O 1.36 2.30 1.13 0.00", "O 1.77 2.33 -1.61 0.00", "O 2.17 -0.45 -1.43 0.01", "Zr 0.21 -1.51 2.35 0.00", "O 1.69 -0.37 1.34 0.00", "O -0.28 -0.06 -2.36 0.81", "O -1.55 -2.56 1.94 0.00", "O -1.13 -3.37 -0.65 0.00", "O -1.00 0.03 2.96 0.00", "O -2.98 -0.42 -1.33 0.01", "O -3.40 -0.36 1.30 0.00", "O 1.26 -3.01 1.05 0.00"]}, "spin_on_all_atoms_by_element": {"HSE06": {"F": 0.0, "O": 1.04, "Y": 0.0, "Zr": -0.04}, "DD-PBE0": {"F": 0.0, "O": 1.04, "Y": 0.0, "Zr": -0.04}, "r²SCAN": {"F": 0.0, "O": 1.05, "Y": 0.0, "Zr": -0.05}, "PBEsol": {"F": 0.0, "O": 1.05, "Y": 0.0, "Zr": -0.05}}, "isotopes": {"¹⁹F": {"I": "1/2", "γ/2π_MHz/T": 40.078, "natural_abundance_percent": 100.0, "tests_on_radicals": {"with s-like spin": {"all_electron_a_in_HSE06_MHz": 999, "VASP's_error_percent": {"HSE06": -1, "r²SCAN": 7, "PBEsol": 0}}, "with pure p spin": {"all_electron_a_in_HSE06_MHz": 153, "VASP's_error_percent": {"HSE06": 32, "r²SCAN": 205, "PBEsol": 59}}, "VASP's_error_in_b_in_HSE06_percent": 1}}, "⁸⁹Y": {"I": "1/2", "γ/2π_MHz/T": -2.095, "natural_abundance_percent": 100.0, "tests_on_radicals": {"with pure d spin": "none", "with s-like spin": {"all_electron_a_in_HSE06_MHz": -782, "VASP's_error_percent": {"HSE06": 3, "r²SCAN": 4, "PBEsol": 3}}, "VASP's_error_in_b_in_HSE06_percent": 8}}, "¹⁷O": {"I": "5/2", "γ/2π_MHz/T": -5.774, "Q_barn": -0.0256, "natural_abundance_percent": 0.038, "tests_on_radicals": {"with s-like spin": {"all_electron_a_in_HSE06_MHz": -275, "VASP's_error_percent": {"HSE06": 3, "r²SCAN": 15, "PBEsol": 6}}, "with pure p spin": {"all_electron_a_in_HSE06_MHz": -58.8, "VASP's_error_percent": {"HSE06": 5, "r²SCAN": 69, "PBEsol": 19}}, "VASP's_error_in_b_in_HSE06_percent": 2}}, "⁹¹Zr": {"I": "5/2", "γ/2π_MHz/T": -3.975, "Q_barn": -0.176, "natural_abundance_percent": 11.22, "tests_on_radicals": {"with pure d spin": {"all_electron_a_in_HSE06_MHz": 241, "VASP's_error_percent": {"HSE06": 16, "r²SCAN": 58}}, "with s-like spin": {"all_electron_a_in_HSE06_MHz": -255, "VASP's_error_percent": {"HSE06": -12, "r²SCAN": -9, "PBEsol": -10}}, "VASP's_error_in_b_in_HSE06_percent": 0}}}, "about_the_shells": "No symmetry was imposed on the runs. The approximate point group has those of the crystal's operations that keep the nearby atoms within 0.07 Å (0.2 Å in a flexible network, if its bonds match), and the main spins and their couplings within 15%, in HSE06 or on a mesh if one was run. Spins and tensors are averaged over it, since the supercell and its k-point often have less symmetry than the defect. Where they split like nuclei by more than that, the group found is too low. A shell is the nuclei of one element that lie about as far from the defect's middle and whose principal values match within about 5% of the largest, by symmetry or by chance. Its values are their mean, and its place, neighbours and axis are those of one of them. Only the defect's own atoms, those with the most spin and the most strongly coupled are given, and none that lies nearly as close to the defect's image in the next cell. The values are for one frozen structure, whose spin can be gathered on fewer atoms than ESR finds. A real centre that hops or tunnels between like distortions shows their average, and one on another of the host's sites may differ.", "approximate_point_group": "C1", "shells": [{"nucleus": "¹⁹F", "count": 1, "role": "the defect's own", "place_Å": "-0.65 -0.84 0.33", "from_the_nearest_atom_with_the_most_spin_Å": 2.82, "neighbours": "2 Zr at 2.13 to 2.29 Å and 1 Y at 2.23 Å", "spin_on_each_atom": {"HSE06": 0.002, "DD-PBE0": 0.002, "r²SCAN": 0.002, "PBEsol": 0.003}, "spin_in_its_sphere_in_HSE06": {"p": 0.002}, "isotropic_a_MHz": {"HSE06": 3.72, "DD-PBE0": 3.25, "r²SCAN": 2.82, "PBEsol": 2.52}, "core's_part_of_a_in_HSE06_MHz": -2.88, "axial_b_MHz": {"HSE06": 6.47, "DD-PBE0": 6.37, "r²SCAN": 6.21, "PBEsol": 6.27}, "principal_values_in_HSE06_MHz": [16.7, -2.9, -2.59], "axis_of_b_in_HSE06": "-0.23 -0.10 0.97"}, {"nucleus": "⁸⁹Y", "count": 1, "role": "the defect's own", "place_Å": "0.65 0.84 -0.33", "from_the_nearest_atom_with_the_most_spin_Å": 2.4, "neighbours": "6 O at 2.17 to 2.40 Å and 1 F at 2.23 Å", "spin_on_each_atom": {"HSE06": -0.001, "DD-PBE0": -0.001, "r²SCAN": -0.001, "PBEsol": -0.001}, "spin_in_its_sphere_in_HSE06": {"s": -0.001, "d": -0.002, "f": 0.001}, "isotropic_a_MHz": {"HSE06": 1.84, "DD-PBE0": 1.78, "r²SCAN": 2.03, "PBEsol": 1.54}, "axial_b_MHz": {"HSE06": -0.74, "DD-PBE0": -0.75, "r²SCAN": -0.69, "PBEsol": -0.36}, "principal_values_in_HSE06_MHz": [2.64, 2.53, 0.37], "axis_of_b_in_HSE06": "0.34 0.04 0.94"}, {"nucleus": "¹⁷O", "count": 1, "role": "the one with the most spin in HSE06", "place_Å": "-0.28 -0.06 -2.36", "neighbours": "2 Zr at 2.16 to 2.18 Å and 1 Y at 2.40 Å", "spin_on_each_atom": {"HSE06": 0.808, "DD-PBE0": 0.776, "r²SCAN": 0.68, "PBEsol": 0.492}, "spin_in_its_sphere_in_HSE06": {"s": 0.011, "p": 0.643}, "isotropic_a_MHz": {"HSE06": -43.9, "DD-PBE0": -39.9, "r²SCAN": -79.6, "PBEsol": -17.7}, "core's_part_of_a_in_HSE06_MHz": 101, "axial_b_MHz": {"HSE06": -119, "DD-PBE0": -115, "r²SCAN": -102, "PBEsol": -71.0}, "principal_values_in_HSE06_MHz": [-282, 75.3, 74.9], "axis_of_b_in_HSE06": "0.60 0.79 -0.15", "quadrupole_coupling_eQVzz/h_MHz": {"HSE06": -14.5, "DD-PBE0": -13.9, "r²SCAN": -12.1, "PBEsol": -8.1}, "η_in_HSE06": 0.25}, {"nucleus": "¹⁷O", "count": 1, "place_Å": "-0.68 -2.47 -3.22", "from_the_nearest_atom_with_the_most_spin_Å": 2.59, "neighbours": "3 Zr at 2.07 to 2.18 Å", "spin_on_each_atom": {"HSE06": 0.115, "DD-PBE0": 0.13, "r²SCAN": 0.15, "PBEsol": 0.151}, "spin_in_its_sphere_in_HSE06": {"s": 0.003, "p": 0.102}, "isotropic_a_MHz": {"HSE06": -19.0, "DD-PBE0": -18.6, "r²SCAN": -26.2, "PBEsol": -12.3}, "core's_part_of_a_in_HSE06_MHz": 16.4, "axial_b_MHz": {"HSE06": -19.3, "DD-PBE0": -21.4, "r²SCAN": -24.3, "PBEsol": -23.0}, "principal_values_in_HSE06_MHz": [-57.5, 0.29, 0.18], "axis_of_b_in_HSE06": "-0.18 0.85 0.50", "quadrupole_coupling_eQVzz/h_MHz": {"HSE06": -1.83, "DD-PBE0": -2.1, "r²SCAN": -2.46, "PBEsol": -2.3}, "η_in_HSE06": 0.57}, {"nucleus": "¹⁷O", "count": 1, "place_Å": "-0.65 2.57 -3.30", "from_the_nearest_atom_with_the_most_spin_Å": 2.82, "neighbours": "3 Zr at 2.05 to 2.18 Å", "spin_on_each_atom": {"HSE06": 0.043, "DD-PBE0": 0.047, "r²SCAN": 0.059, "PBEsol": 0.069}, "spin_in_its_sphere_in_HSE06": {"s": 0.001, "p": 0.039}, "isotropic_a_MHz": {"HSE06": -7.4, "DD-PBE0": -7.07, "r²SCAN": -10.2, "PBEsol": -4.87}, "core's_part_of_a_in_HSE06_MHz": 6.31, "axial_b_MHz": {"HSE06": -7.53, "DD-PBE0": -8.18, "r²SCAN": -9.88, "PBEsol": -10.6}, "principal_values_in_HSE06_MHz": [-22.5, 0.29, -0.03], "axis_of_b_in_HSE06": "-0.44 0.90 -0.07", "quadrupole_coupling_eQVzz/h_MHz": {"HSE06": -1.15, "DD-PBE0": -1.18, "r²SCAN": -1.27, "PBEsol": -1.2}, "η_in_HSE06": 0.78}, {"nucleus": "⁹¹Zr", "count": 1, "place_Å": "1.15 -1.53 -3.04", "from_the_nearest_atom_with_the_most_spin_Å": 2.16, "neighbours": "7 O at 2.07 to 2.19 Å", "spin_on_each_atom": {"HSE06": -0.018, "DD-PBE0": -0.018, "r²SCAN": -0.019, "PBEsol": -0.014}, "spin_in_its_sphere_in_HSE06": {"s": -0.003, "p": -0.001, "d": -0.014}, "isotropic_a_MHz": {"HSE06": 11.1, "DD-PBE0": 10.2, "r²SCAN": 10.3, "PBEsol": 7.94}, "axial_b_MHz": {"HSE06": -0.71, "DD-PBE0": -0.71, "r²SCAN": -0.68, "PBEsol": -0.44}, "principal_values_in_HSE06_MHz": [12.2, 11.4, 9.63], "axis_of_b_in_HSE06": "0.35 -0.16 0.92", "quadrupole_coupling_eQVzz/h_MHz": {"HSE06": -21.3, "DD-PBE0": -20.6, "r²SCAN": -18.4, "PBEsol": -15.9}, "η_in_HSE06": 0.71}, {"nucleus": "⁹¹Zr", "count": 1, "place_Å": "-2.02 1.23 -2.58", "from_the_nearest_atom_with_the_most_spin_Å": 2.18, "neighbours": "7 O at 2.05 to 2.28 Å", "spin_on_each_atom": {"HSE06": -0.014, "DD-PBE0": -0.014, "r²SCAN": -0.015, "PBEsol": -0.011}, "spin_in_its_sphere_in_HSE06": {"s": -0.002, "p": -0.001, "d": -0.011}, "isotropic_a_MHz": {"HSE06": 10.4, "DD-PBE0": 9.56, "r²SCAN": 8.86, "PBEsol": 7.37}, "axial_b_MHz": {"HSE06": 0.57, "DD-PBE0": 0.53, "r²SCAN": 0.53, "PBEsol": 0.37}, "principal_values_in_HSE06_MHz": [11.5, 10.2, 9.42], "axis_of_b_in_HSE06": "0.80 -0.57 -0.15", "quadrupole_coupling_eQVzz/h_MHz": {"HSE06": 20.3, "DD-PBE0": 19.8, "r²SCAN": 18.0, "PBEsol": 15.8}, "η_in_HSE06": 0.63}, {"nucleus": "⁹¹Zr", "count": 1, "place_Å": "-1.87 -4.06 -2.54", "from_the_nearest_atom_with_the_most_spin_Å": 4.3, "neighbours": "7 O at 2.06 to 2.27 Å", "spin_on_each_atom": {"HSE06": 0.0, "DD-PBE0": 0.0, "r²SCAN": -0.001, "PBEsol": -0.001}, "spin_in_its_sphere_in_HSE06": {"d": -0.001}, "isotropic_a_MHz": {"HSE06": -1.5, "DD-PBE0": -1.71, "r²SCAN": -1.55, "PBEsol": -1.64}, "axial_b_MHz": {"HSE06": -0.45, "DD-PBE0": -0.5, "r²SCAN": -0.53, "PBEsol": -0.45}, "principal_values_in_HSE06_MHz": [-2.4, -1.08, -1.01], "axis_of_b_in_HSE06": "0.70 0.40 -0.59", "quadrupole_coupling_eQVzz/h_MHz": {"HSE06": -32.8, "DD-PBE0": -32.9, "r²SCAN": -32.7, "PBEsol": -32.1}, "η_in_HSE06": 0.2}], "agreement_between_methods": {"about": "Each is against HSE06. The overlap is 1 − Σ|s − s′|/Σ(|s| + |s′|) over all atoms, and is 1 where their spins are the same. The counts and the mean are over the shells above that have a principal value of 5 MHz or more in HSE06, and the mean is of the changes' sizes, in the principal value whose axis lies nearest to that of HSE06's largest. DD-PBE0 has nearly HSE06's share of exact exchange in this host, so their agreement is little test.", "DD-PBE0": {"overlap_of_the_atoms'_spins": 0.97, "shells_with_the_same_sign_of_a": "6 of 6", "same_strongest_shell": true, "mean_change_in_the_largest_principal_value_percent": 6}, "r²SCAN": {"overlap_of_the_atoms'_spins": 0.87, "shells_with_the_same_sign_of_a": "6 of 6", "same_strongest_shell": true, "mean_change_in_the_largest_principal_value_percent": 16}, "PBEsol": {"overlap_of_the_atoms'_spins": 0.69, "shells_with_the_same_sign_of_a": "6 of 6", "same_strongest_shell": true, "mean_change_in_the_largest_principal_value_percent": 22}}, "host_crystal": {"space_group": "P2_1/c", "primitive_cell_Å": ["5.1534 0.0000 -0.0098", "0.0000 5.2249 0.0000", "-0.8617 0.0000 5.2606"], "supercell_matrix": [[-1, -2, -1], [1, -2, 1], [-2, 1, 1]], "nearest_image_Å": 12.5}, "run_times": ["a rough start in PBEsol or PBEsol+U, an HSE06 relaxation, and the couplings in HSE06 and then in the three other methods, in VASP (144 atoms): 12,457 s on 16 vCPUs (AMD EPYC)."]}